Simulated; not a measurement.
{"formula": "YbGa4", "space_group": "I4/mmm", "property": "relaxed structure and formation energy", "method": {"name": "r²SCAN", "program": "dft", "known_error": "On alloys and other crystals with few anions or none in our tests, it missed measured formation enthalpies by 0.05 eV per atom and volumes by 1.5% on average."}, "notes": ["A learned potential took the relaxation's first steps, and DFT finished it. No distortion of lower symmetry was looked for, except any that an order of spins or orbitals brings, so the crystal may be unstable against one.", "The values with spin–orbit coupling rest on a further run, with no atom moved. All the others leave it out.", "The hull is built from a list of measured and predicted phases of these elements, in the same method. Most of those were relaxed by a learned potential and then loosely by DFT, which in a few left the potential's cell as it was.", "The states at the Fermi level are averaged over about 0.1 eV.", "A label such as Ga1 counts that element's sites, in the structure's order.", "The formation energy is relative to fcc Yb and α-Ga.", "r²SCAN binds trivalent Yb too weakly, by about 0.6 eV for each Yb atom beyond its usual error, and divalent YbCl₂ by 0.4, in our tests against measurement. It also puts Yb's filled 4f levels too high, which narrows the gap of a compound of divalent Yb or closes it."], "structure": {"cell": {"a": 4.287, "c": 10.53}, "sites": [["Yb", "2a", 0, 0, 0], ["Ga", "4d", 0, 0.5, 0.25], ["Ga", "4e", 0, 0, 0.3852]], "relaxed_in": "r²SCAN", "before_relaxation": {"source": "a calculated one from the Materials Project", "space_group": "I4/mmm", "cell": {"a": 4.344, "c": 10.704}, "sites": [["Yb", "2a", 0, 0, 0], ["Ga", "4d", 0, 0.5, 0.25], ["Ga", "4e", 0, 0, 0.3856]]}}, "values": {"formation_energy_eV_per_atom": -0.425, "energy_above_hull_meV_per_atom": 0, "cohesive_energy_eV_per_atom": 3.1, "band_gap_eV": 0.0, "states_at_fermi_level_per_eV_per_atom": 0.26, "unenhanced_sommerfeld_coefficient_mJ_per_K2_per_mol_of_atoms": 0.62, "density_g_per_cm3": 7.75, "volume_Å3_per_atom": 19.36, "magnetic_order": "none", "formation_energy_with_spin_orbit_eV_per_atom": -0.416, "band_gap_with_spin_orbit_eV": 0.0, "states_at_fermi_level_with_spin_orbit_per_eV_per_atom": 0.41, "dimensions_of_bonding": 3, "is_polar": false, "nearest_neighbours_Å": {"Ga–Ga": 2.42, "Yb–Ga": 3.26}, "neighbours": {"Yb": "16 Ga (8 at 3.26 and 8 at 3.39 Å)", "Ga1": "8 Ga (4 at 2.57 and 4 at 3.03 Å) and 4 Yb at 3.39 Å [distorted cuboctahedron]", "Ga2": "5 Ga (1 at 2.42 and 4 at 2.57 Å) and 4 Yb at 3.26 Å"}, "lowest_mixture_of_other_formulas": [{"formula": "YbGa6", "space_group": "P2/c", "share_of_atoms": 0.7, "formation_energy_eV_per_atom": -0.313, "structure_is_by_analogy": true}, {"formula": "YbGa2", "space_group": "P6_3/mmc", "share_of_atoms": 0.3, "formation_energy_eV_per_atom": -0.668, "structure_is_from": "the Materials Project"}], "energy_above_that_mixture_meV_per_atom": -5}, "measured": ["Measured at an unlisted temperature, in space group C2/m: a = 6.129 Å, b = 6.110 Å, c = 6.097 Å and β = 119.05° (Tillard and Belin, Inorganic Chemistry, 2009; COD 4303252). The relaxed volume is 3.0% smaller. The relaxed crystal is more symmetric than the measured one: its cell's shape differs by strains of up to 1.1%, and its atoms are displaced by up to 0.09 Å.", "Measured: volume 20.07 Å³/atom (diffraction)."], "notes_on_the_results": {"notes": ["Another structure of this formula, a measured one (COD 4303252) in space group C2/m, lies 2 meV per atom below the crystal, which counts as a tie, and has nearly the same volume.", "The relaxed crystal is itself among the listed phases, one from the Materials Project, and the Materials Project or the COD lists a sample in its space group.", "No moments survive from a start with parallel spins.", "Its electrons could fill whole bands, but these overlap the next by at least 0.82 eV."]}, "run_times": {"relaxation_and_ground_state": ["The learned potential PET-MAD, first guess at the structure, which DFT may not use (5 atoms): 13 s on 4 vCPUs (AMD EPYC).", "r²SCAN single point, 4 runs (5 atoms): from 8 s (400 k-points, light settings) to 19 s (128 k-points, spin-polarised) on 4 vCPUs (AMD EPYC), summing to 60 s.", "r²SCAN relaxation (5 atoms, 400 k-points, 4 steps): 26 s on 4 vCPUs (AMD EPYC).", "r²SCAN single point with band energies, 3 runs (5 atoms, 512 k-points): from 12 s (bands at 44 k-points) to 18 s (bands at 199 k-points) on 4 vCPUs (AMD EPYC), summing to 43 s.", "r²SCAN single point with band energies (5 atoms, 512 k-points, bands at 651 k-points): 7 s on 16 vCPUs (AMD EPYC).", "r²SCAN single point with density of states (5 atoms, 243 k-points, 1,944-point k-mesh for the density of states): 11 s on 4 vCPUs (AMD EPYC).", "r²SCAN+SOC single point with density of states (5 atoms, 243 k-points, 1,944-point k-mesh for the density of states): 30 s on 16 vCPUs (AMD EPYC).", "Together these used 20 vCPU-minutes."]}}